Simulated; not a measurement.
{"formula": "Mg3ZnO4", "space_group": "Cm", "property": "point defect", "of": {"defect": "interstitial Zn"}, "method": {"name": "r²SCAN supercell at one k-point, searched from several starting structures in PBEsol, corrected for its size, and set against HSE06's band edges", "program": "VASP 6.6.1, with our DFT code for the band edges and the permittivity, and pydefect 0.10.1 for the correction", "known_error": "This sort of defect wasn't checked systematically, but donors' levels deeper than 0.1 eV were 0.4 eV from measured ones on average, and anion vacancies' 0.6 eV; formation energies were 0.5 eV off for Schottky and Frenkel pairs, nearly all in halides, and a like calculation of neutral oxygen vacancies was 0.8 eV off."}, "notes": ["Charges from +2 to 0 were calculated, in a supercell of 72 atoms whose images lie 9.8 Å apart. There, at one mean-value k-point, away from Γ, VASP relaxed five defect structures with PBEsol, and then, with r²SCAN, the best at each charge that the defect held. A relaxation stops, often at its first step in the second functional, once it is predicted to gain under 4 meV more in the first or 8 meV in the second, and that gain is counted. One that runs out of steps may have up to 50 meV left. The size correction (after Kumagai and Oba) uses a static permittivity of 5.9 to 7.2 by axis.", "The remaining notes are on the crystal's structure and ground state.", "The gap in r²SCAN is typically 20 to 30% too narrow, by our tests."], "caution": "Some of these results are doubtful; see the notes after them.", "structure": {"cell": {"a": 11.656, "b": 3.274, "c": 5.655, "beta": 119}, "sites": [["Mg", "2a", 0, 0, 0], ["Mg", "2a", 0.2488, 0, 0.915], ["Mg", "2a", 0.498, 0, 0.5028], ["Zn", "2a", 0.7461, 0, 0.4172], ["O", "2a", 0.0554, 0, 0.723], ["O", "2a", 0.3032, 0, 0.3046], ["O", "2a", 0.5503, 0, 0.2197], ["O", "2a", 0.8053, 0, 0.8086]], "relaxed_in": "r²SCAN", "starting_structure": "an ordered model of a disordered alloy, made by putting other elements into a structure from the Materials Project or the Crystallography Open Database and relaxing it with the learned potential PET-OMat"}, "values": {"host_band_gap_eV": 4.32, "stable_charges": [2, 1, 0], "further_charges_may_be_stable": true, "transition_levels": [{"charges": "+2/+1", "above_valence_band_eV": 3.87, "below_conduction_band_eV": 0.45}, {"charges": "+1/0", "above_valence_band_eV": 4.32, "below_conduction_band_eV": 0.0, "kind": "probably a shallow donor"}], "formation_energy_with_fermi_level_at_valence_band_top_eV": {"+2": -2.14, "+1": 1.73, "0": 6.05}, "formation_energy_with_fermi_level_in_mid_gap_eV": 2.18, "growth_for_these_energies": {"favours_the_defect": "most", "chemical_potentials_from_elements_at_0_K_eV": {"Zn": 0.0}, "in_equilibrium_with": ["the phases into which the crystal would decompose, in its place", "elemental Zn"]}, "opposite_growth": {"chemical_potentials_from_elements_at_0_K_eV": {"Zn": -2.17}, "in_equilibrium_with": ["the phases into which the crystal would decompose, in its place", "O₂ gas at 1000 K and 1 bar", "solid MgO from the Materials Project"], "adds_to_formation_energy_eV": 2.17}, "unpaired_electrons": {"+2": 0, "+1": 1, "0": 0}}, "ground_state": {"method": "r²SCAN", "program": "our DFT code", "energy_above_hull_meV_per_atom": 82, "magnetic_order": "none"}, "notes_on_the_results": {"notes": ["Aligned by the mean electrostatic potential, HSE06's valence-band top lies 0.88 eV below r²SCAN's, and its conduction-band bottom 0.25 eV above r²SCAN's, whose gap is 3.20 eV with the supercell's settings. Unless it is said below, a deep level stays put while those edges move, so its depth changes by that edge's shift.", "At a charge of +1 and 0 the electron has a wide orbital made of the band's own states, so that electron's energy is counted from the conduction-band bottom, and moves with it from r²SCAN to HSE06.", "At a charge of +2, it has 6 O at 2.02 to 2.32 Å, 1 Zn at 2.37 Å and 2 Mg at 2.42 Å. At a charge of +1, with one unpaired electron, it has 6 O at 2.03 to 2.36 Å, 1 Zn at 2.36 Å and 2 Mg at 2.43 Å. At a charge of 0, it has 5 O at 2.01 to 2.33 Å, 1 Zn at 2.35 Å and 1 Mg at 2.45 Å.", "These energies put the crystal 82 meV per atom above its competing phases of other formulas, so it is taken as level with them, which narrows the chemical potentials' range or fixes them.", "The following capture's numbers are only for information, and aren't settled, since a carrier has a wide orbital, which so small a cell confines. At a charge of +1 the defect can capture a hole from the valence-band top, which frees 3.87 eV. The atoms then move, by 0.3 amu^½ Å in mass-weighted distance, and give 0.30 eV to phonons, so the emission peaks at 3.57 eV. Of that relaxation, 0.27 eV is the correction for the cell's size, mostly for the ions' polarisation beyond it. The motion and its forces are only those within the cell. They relax too little within the cell for the phonons' energy to be told from noise, but by a classical estimate the band is 0.29 eV wide at half its height at 300 K. As it came, that energy is 66 meV, for a Huang–Rhys factor of 4.5, which is only for information. The two states' parabolas cross 10.6 eV up, which is the classical barrier to capture without light. Any error in HSE06's gap passes into these energies.", "No run was made at a negative charge, since the search stops where PBEsol shows no level of the defect's own for more electrons, so such a state isn't ruled out. Not every starting structure settled in the search for a distortion that traps an electron at a charge of +2, so a lower state at a charge of +1 may have been missed.", "These further numbers aren't settled. At a charge of +1 the search for a trapped electron found one that is bound by 1.67 eV, but without the electron that structure relaxes in PBEsol to 0.13 eV below the counted one at +2. The distortion that traps the electron costs 1.45 eV, so that its light would peak at 1.19 eV.", "O₂ is taken as no richer than at 1000 K and 1 bar, and all else is at 0 K. With the Fermi level less than 1.07 eV above the valence-band top its energy is below zero, so it would form until it had pushed the Fermi level back. No growth is in equilibrium with so unstable a crystal. Its own atoms' chemical potentials are on average 0.08 eV higher than those that are used, and one element's may be several times that, which would shift the formation energies, but not the levels.", "The level (+1/0) is probably shallow, since nearly all of its depth is the correction for the cell's size. Each charge's spin was chosen in PBEsol, at a k-point that splits degenerate levels, so a higher one may be the true one. Only its likeliest places were calculated, so a lower one may have been missed. Only the nearest neighbours are listed, so longer bonds may be left out. HSE06 often makes so wide a gap too narrow, by a few tenths of an eV or, in the widest, by over 2 eV, so levels may lie further from one edge or both than is given, and one just inside the true gap may be missed. The edges' error also passes into the formation energies of charged states, and of those with a shallow or localised carrier.", "The remaining notes are on the crystal's structure and ground state.", "Another structure of this formula, one from the Materials Project in space group Pm-3m, lies 60 meV per atom below the crystal."]}, "run_times": {"this_property": ["Our DFT code, r²SCAN single point (8 atoms, 96 k-points): 5 s on 4 vCPUs (AMD EPYC).", "Our DFT code, HSE06 single point (8 atoms, 48 k-points): 14 s on 16 vCPUs (AMD EPYC).", "Our DFT code, r²SCAN single point with band energies (8 atoms, 225 k-points, bands at 4 k-points): 7 s on 4 vCPUs (AMD EPYC).", "Our DFT code, r²SCAN DFPT Γ-point phonons, permittivity and Born charges with their ground state (8 atoms, 96 k-points, further k-points of its own for the field's response): 18 s on 16 vCPUs (Intel Xeon).", "pydefect, finite-size charge corrections, 11 runs: 2 to 3 s each on 4 vCPUs, summing to 26 s.", "Its runs, timed or not, include those on the perfect crystal, and any on an element, but not those behind its hull of competing phases."]}}